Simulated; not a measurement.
{"step": "Rh(CH3CH(CH2)CH3)(CO)2* + H* → Rh(CO)2* + CH3CH(CH3)CH3*", "abbreviations": {"CH3CH(CH2)CH3": "isobutyl, C4H9"}, "face": "RhAl(110)", "about": "Part of a network of reactions for the thermal atomic layer deposition of RhAl on itself. The slab was cut from the crystal at rev-vdW-DF2's lattice (a = 2.990 Å), and is 6.4 Å thick, with its lowest 50% of atoms held and Al and Rh outermost. In rev-vdW-DF2 it had the lowest surface energy of 8 endings of 5 low-index faces that aren't polar, each in its smallest cell, at chemical potentials midway between those of the film's equilibria with its two neighbouring solids. In rev-vdW-DF2's tests of this slab with Cl, CO and an adatom, a finer k-mesh than the energies' moved an energy of adsorption by up to 0.04 eV (2.3%), a wider cell (where the site was the same) by 0.009 eV (0.5%), and more held layers by 0.06 eV (3.7%), where the percentages are of those energies' mean size.", "method": "Plane-wave PAW DFT in our DFT code. rev-vdW-DF2 made the structures and vibrations, from starts that learned potentials proposed, and r²SCAN+rVV10, optB88-vdW and RPBE are single points on those structures. optB88-vdW is close kin to rev-vdW-DF2, so their agreement shows little, and RPBE has no dispersion, so it binds large fragments too weakly. A star marks what is adsorbed. Each fragment is alone in its cell on a clean face, where a film that grows is crowded and rough. Energies are electronic, with no zero-point energy unless they say so. The slab is Al32Rh32, with its lowest 32 atoms held, in a cell of 1.01 nm² by 27.5 Å, with a dipole correction. Its k-mesh is 2×2 shifted for structures and 3×3 for energies, which are extrapolated from a Gaussian smearing of 0.2 eV. Each energy had a search for lower electronic states. rev-vdW-DF2's also tested for a magnet, and the other methods have spin only where it found one. Wavenumbers are with the slab held still, so by the reduced mass the stretch of a bond to one of its atoms is too low, by up to about half where that atom is much the lighter. Reactants and products are each at their lowest found, and apart, from runs that aren't among those timed here. Atoms count as bonded within 1.22 times the sum of their covalent radii plus 0.1 Å, and hollows of different stacking aren't told apart.", "search": "The learned potential PET-MAD began 18 scans and 40 guesses with the bonds half made, and refined the lowest, which it also tried at 24 other places. Another learned potential climbed from 32 copies of the lowest tops. DFT tried 4 of the lowest paths, and a lower one may exist. Moves between sites and conformers are taken to be faster than the step. One calculator jumped between all these structures, which is the likely cause of any warning on its trajectory's energy.", "known_errors": ["Against 15 barriers of small molecules on Ru, Rh, Ir and NiAl, derived from measurements (three are those of functionals that match molecular beams, one of them RPBE), the mean absolute error was 0.41 eV (46% of the mean size) in rev-vdW-DF2, 0.50 (55%) in r²SCAN+rVV10, 0.35 (39%) in optB88-vdW and 0.16 (18%) in RPBE. On average rev-vdW-DF2 put the 7 from the gas 0.56 eV (77%) too low, the 5 splittings on the surface 0.29 eV (31%) too low and the 3 recombinations 0.28 eV (22%) too high. In rev-vdW-DF2, 29 differences between them of over 0.2 eV (0.87 on average) were 58% off, and 86% had the right sign. So rev-vdW-DF2 missed our pass mark (0.2 eV and 25%, with differences under 50% off and 85% right in sign). RPBE met it. Trends between faces are barely tested. No measured case had a halogen, a precursor or a large ligand, or was on Mo or a silicide.", "In all 26 whole reactions that were checked against tabulated enthalpies (of metal halides, carbonyls and RuO₄), all four methods put the way from the gaseous precursor to the film too far uphill, by a mean 1.6 to 1.9 eV a molecule (47% to 57% of the mean size). Their spread doesn't show this error, and how it's shared among the steps is unknown.", "A random 162 steps were searched again on PET-MAD alone, about three times as hard and from another seed. In rev-vdW-DF2 its top was over 0.1 eV lower (about 14% of a typical barrier) in 24, and that much higher in 11. Only 10 of the lower ones were converged saddles that lead to the products, and those were at most 0.5 eV lower.", "As a test of the program alone, VASP made r²SCAN+rVV10 single points on the same structures for 1099 steps of smaller fragments without spin. Its barriers differed from our DFT code's by a mean 0.004 eV (0.6% of their mean size), and by at most 0.03."], "outcome": "The top is a saddle that was converged on DFT's forces, with a negative curvature along its mode. DFT relaxations from its two sides gave the structures before and after it. Those could stop at 0.05 eV/Å, so either may be a shelf and no true minimum.", "top_above_the_reactants_eV": {"rev-vdW-DF2": 0.65, "r²SCAN+rVV10": 0.7, "optB88-vdW": 0.64, "RPBE": 0.47, "range": "0.23 eV, 37% of their mean size (0.06 eV without RPBE)"}, "reaction_energy_eV": {"rev-vdW-DF2": -0.64, "r²SCAN+rVV10": -0.61, "optB88-vdW": -0.69, "RPBE": -0.99, "range": "0.38 eV, 52% of their mean size (0.08 eV without RPBE)", "signs": "agree"}, "rates": {"about": "By transition-state theory, at kT/h over the highest in free energy of the top and the two sides, with no tunnelling, diffusion or count of equivalent paths. Where two fragments meet, a constant is per site, and is to be multiplied by both coverages. The adsorbate's atoms vibrate harmonically on a rigid slab, with imaginary modes and those under 50 cm⁻¹ raised to that, which understates the entropy of what is loosely bound.", "°C": [200, 300, 400], "forward": {"rev-vdW-DF2_zero_point_change_to_the_top_eV": 0.03, "rev-vdW-DF2_prefactor_over_the_top_at_300_°C_per_s": "7.6e+12", "log10_rate_constant_per_s": {"rev-vdW-DF2": [5.6, 6.9, 7.9], "r²SCAN+rVV10": [5.1, 6.5, 7.5], "optB88-vdW": [5.7, 7.0, 7.9], "RPBE": [7.5, 8.5, 9.2], "range": [2.4, 2.0, 1.7], "range_without_RPBE": [0.6, 0.5, 0.4]}}, "backward": {"rev-vdW-DF2_zero_point_change_to_the_top_eV": -0.07, "rev-vdW-DF2_prefactor_over_the_top_at_300_°C_per_s": "2.8e+11", "log10_rate_constant_per_s": {"rev-vdW-DF2": [-1.4, 0.8, 2.4], "r²SCAN+rVV10": [-1.7, 0.6, 2.2], "optB88-vdW": [-2.0, 0.4, 2.0], "RPBE": [-3.4, -0.8, 1.0], "range": [2.0, 1.6, 1.4], "range_without_RPBE": [0.6, 0.4, 0.4]}}}, "in_rev-vdW-DF2": {"apart": {"Rh(CH3CH(CH2)CH3)(CO)2*": "Rh to 2 Al and 2 Rh; C to 1 Rh (×2)", "H*": "H to 1 Al and 2 Rh", "Rh(CO)2*": "Rh to 2 Al and 2 Rh; C to 1 Rh (×2)", "CH3CH(CH3)CH3*": "no bond to the slab"}, "along_the_path": {"before": {"eV_against_the_top_on_the_structures_mesh": -0.02, "parting_Rh1–C2_Å": 2.18, "forming_C2–H19_Å": 2.28, "bonded": "Rh to 2 Al and 2 Rh; C to 1 Rh (×2)"}, "top": {"eV_against_the_top_on_the_structures_mesh": 0.0, "parting_Rh1–C2_Å": 2.21, "forming_C2–H19_Å": 2.0, "bonded": "Rh to 2 Al and 2 Rh; C to 1 Rh (×2)"}, "after": {"eV_against_the_top_on_the_structures_mesh": -1.24, "parting_Rh1–C2_Å": 3.17, "forming_C2–H19_Å": 1.12, "bonded": "Rh to 2 Al and 2 Rh; C to 1 Rh (×2)"}}, "at_the_top": {"bonds_to_the_slab_Å": {"Rh1–Al(s)": [2.42, 2.6], "Rh1–Rh(s)": [2.83, 2.83], "C15–Rh(s)": [2.05], "C17–Rh(s)": [2.05]}, "own_bonds_Å": {"Rh1–C2": 2.21, "C2–C5": 1.52, "C5–C7": 1.53, "C5–C11": 1.53, "Rh1–C15": 2.08, "C15–O16": 1.18, "Rh1–C17": 2.07, "C17–O18": 1.18, "Rh1–H19": 1.57}, "bader_charge_e": -0.94, "bader_charges_e": {"Rh1": -0.3, "C2": -0.12, "C5": 0.08, "C7": 0.02, "C11": 0.02, "C15": 0.81, "O16": -1.11, "C17": 0.81, "O18": -1.11}, "work_function_eV": {"clean": 5.05, "with_it": 4.93}, "d_band_centre_of_the_bonded_atoms_when_clean_eV": -1.62, "largest_move_of_a_slab_atom_Å": 0.16, "wavenumbers_cm-1": "189i 33 45 58 64 88 101 103 166 170 216 229 242 255 284 324 345 356 364 375 378 402 424 464 494 562 758 783 898 943 945 991 1015 1114 1168 1171 1269 1291 1349 1365 1404 1424 1431 1441 1450 1805 1833 2044 2840 2887 2900 2972 2974 2979 3006 3016 3051", "structure_Å": "Rh1 0.00 0.00 1.83; C2 -0.44 -0.54 3.93; H3 -0.70 0.47 4.28; H4 0.56 -0.83 4.28; C5 -1.48 -1.57 4.37; H6 -1.48 -1.50 5.48; C7 -1.08 -3.00 4.01; H8 -1.78 -3.73 4.44; H9 -0.07 -3.24 4.37; H10 -1.09 -3.14 2.92; C11 -2.90 -1.25 3.90; H12 -3.21 -0.24 4.20; H13 -3.62 -1.97 4.31; H14 -2.97 -1.31 2.80; C15 -1.57 1.34 2.01; O16 -2.10 1.90 2.91; C17 1.75 -1.08 2.03; O18 2.41 -1.46 2.92; H19 -0.84 -1.29 2.12; Al(s) 1.00 1.41 -0.12; Al(s) -0.85 -1.20 -0.10; Rh(s) -1.64 1.36 -0.03; Rh(s) 1.83 -1.10 -0.03"}}, "run_times": ["a search for a fragment's poses with the learned potential PET-MAD (82 atoms): 782 s on 16 vCPUs (Intel Xeon).", "a search for a step's saddles with the learned potential PET-MAD (83 atoms): 2,314 s on 16 vCPUs (Intel Xeon).", "rev-vdW-DF2 search for a saddle and its ends in our DFT code, with the learned potential PET-MAD choosing the steps, 2 runs (83 atoms): 796 to 1,034 s each on 16 vCPUs (Intel Xeon).", "rev-vdW-DF2 relaxation of a slab in our DFT code (64 atoms): 21 s on 16 vCPUs (AMD EPYC).", "rev-vdW-DF2 single point on a slab in our DFT code, with a search for lower electronic states, 3 runs (64 to 83 atoms): 18 to 242 s each on 16 vCPUs (AMD EPYC, Intel Xeon).", "r²SCAN+rVV10 single point on a slab in our DFT code, with a search for lower electronic states, 2 runs (64 to 83 atoms): 145 to 151 s each on 16 vCPUs (AMD EPYC, Intel Xeon).", "optB88-vdW single point on a slab in our DFT code, with a search for lower electronic states, 2 runs (64 to 83 atoms): 39 to 44 s each on 16 vCPUs (AMD EPYC, Intel Xeon).", "RPBE single point on a slab in our DFT code, with a search for lower electronic states, 2 runs (64 to 83 atoms): 25 to 30 s each on 16 vCPUs (AMD EPYC).", "searches for saddles and their ends with a learned potential, and not DFT (83 atoms): 24 s on one shared H100.", "rev-vdW-DF2 force constants of an adsorbate by finite differences in our DFT code, 4 runs (83 atoms): 308 to 730 s each on 16 vCPUs (AMD EPYC, Intel Xeon)."]}